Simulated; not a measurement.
{"formula": "C18H14BrN3O2S", "space_group": "P-1", "property": "orbital make-up of the electronic states", "method": {"name": "r²SCAN+rVV10, with Löwdin's projections of the states", "program": "our DFT code", "known_error": "In our tests on 61 crystals, our DFT code and VASP agreed within 0.05 eV on a centre and 1 point on a share nine times in ten, but another choice of orbitals often changes a share by 10 to 60% of itself, and typically moves a centre by 0.1 eV, or by 0.3 for an early metal's d and 0.7 for a metal's p."}, "notes": ["Our DFT code projects the states on free atoms' orbitals, made orthogonal by Löwdin's method, and our own script averages over energy, so counts and shares are approximate.", "A shell's centre is the mean energy of the middle 80% of its filled states, over all its element's atoms, and its marks are the means around their 10% and 90% points. Its count includes its share of the bonds, so a formally empty shell has one too.", "Energies are from the valence-band top, and states are counted down to −12 eV. A shell may have gaps between its marks, so its centre is a mean and needn't be a level. Weight in a distant band can pull a mark far out, and the centre too.", "The shares of the highest filled and the lowest empty state are means over any states that are degenerate with them. Those within 0.3 eV can differ, since a flatter band nearby can outweigh that state.", "The rest of the states lies in shells that aren't named, such as most elements' outer s, or in no orbital, as between the atoms.", "These states are calculated without spin–orbit coupling, which would split Br 4p.", "The remaining notes are on the crystal's structure and ground state.", "In a crystal of molecules, the gap in r²SCAN+rVV10 was typically 35 to 45% narrower than by G₀W₀ in our tests."], "caution": "Some of these results are doubtful; see the notes after them.", "values": {"filled_shells": {"C 2p": {"electrons_per_atom": 2.7, "centre_eV": -5.12, "lower_mark_eV": -9.6, "upper_mark_eV": -1.1}, "H 1s": {"electrons_per_atom": 0.7, "centre_eV": -6.09, "lower_mark_eV": -10.0, "upper_mark_eV": -3.2}, "O 2p": {"electrons_per_atom": 4.4, "centre_eV": -4.32, "lower_mark_eV": -8.4, "upper_mark_eV": -1.2}, "N 2p": {"electrons_per_atom": 3.5, "centre_eV": -5.13, "lower_mark_eV": -10.5, "upper_mark_eV": -1.2}, "S 3p": {"electrons_per_atom": 3.8, "centre_eV": -3.98, "lower_mark_eV": -8.1, "upper_mark_eV": -1.6}, "Br 4p": {"electrons_per_atom": 5.1, "centre_eV": -2.54, "lower_mark_eV": -5.5, "upper_mark_eV": -1.3}}, "shares_within_0.3_eV_of_the_valence_band_top_percent": {"C 2p": 66, "N 2p": 12, "O 2p": 11, "Br 4p": 8, "H 1s": 1, "S 3p": 1, "the rest": 1}, "shares_within_0.3_eV_of_the_conduction_band_bottom_percent": {"C 2p": 73, "N 2p": 12, "S 3p": 9, "O 2p": 3, "H 1s": 1, "the rest": 3}, "shares_of_the_highest_filled_state_percent": {"C 2p": 69, "N 2p": 23, "O 2p": 4, "Br 4p": 3, "S 3p": 1, "H 1s": 1, "the rest": 1}, "shares_of_the_lowest_empty_state_percent": {"C 2p": 73, "N 2p": 10, "S 3p": 9, "O 2p": 4, "H 1s": 1, "the rest": 3}}, "structure": {"cell": {"a": 4.985, "b": 9.496, "c": 17.906, "alpha": 84.08, "beta": 82.02, "gamma": 88.69}, "sites": [["C", "2i", 0.0152, 0.3745, 0.3172], ["C", "2i", 0.0542, 0.5534, 0.6194], ["C", "2i", 0.1327, 0.6003, 0.7431], ["C", "2i", 0.178, 0.0764, 0.7022], ["C", "2i", 0.201, 0.137, 0.7711], ["C", "2i", 0.2164, 0.9587, 0.59], ["C", "2i", 0.2699, 0.4574, 0.6166], ["C", "2i", 0.2813, 0.2841, 0.9076], ["C", "2i", 0.3136, 0.8276, 0.0106], ["C", "2i", 0.3291, 0.3424, 0.9721], ["C", "2i", 0.3521, 0.5082, 0.7403], ["C", "2i", 0.3595, 0.8858, 0.0755], ["C", "2i", 0.3937, 0.1018, 0.8158], ["C", "2i", 0.422, 0.4356, 0.6765], ["C", "2i", 0.4359, 0.1679, 0.8826], ["C", "2i", 0.463, 0.7042, 0.4534], ["C", "2i", 0.4668, 0.7814, 0.5228], ["C", "2i", 0.4693, 0.7134, 0.9864], ["H", "2i", 0.0615, 0.4279, 0.4277], ["H", "2i", 0.0539, 0.2205, 0.7833], ["H", "2i", 0.1845, 0.3011, 0.3153], ["H", "2i", 0.1221, 0.3285, 0.8766], ["H", "2i", 0.1431, 0.8993, 0.4867], ["H", "2i", 0.1566, 0.8717, 0.9786], ["H", "2i", 0.2079, 0.4316, 0.9909], ["H", "2i", 0.239, 0.9755, 0.0943], ["H", "2i", 0.2698, 0.6482, 0.4582], ["H", "2i", 0.4055, 0.6358, 0.3251], ["H", "2i", 0.4349, 0.6681, 0.9355], ["H", "2i", 0.4699, 0.492, 0.787], ["H", "2i", 0.4709, 0.7821, 0.4034], ["H", "2i", 0.4628, 0.9823, 0.1991], ["O", "2i", 0.3155, 0.3899, 0.5522], ["O", "2i", 0.3705, 0.2395, 0.4324], ["N", "2i", 0.0047, 0.1245, 0.6564], ["N", "2i", 0.0283, 0.0581, 0.5925], ["N", "2i", 0.2637, 0.88, 0.5302], ["S", "2i", 0.3875, 0.9401, 0.6679], ["Br", "2i", 0.0246, 0.6945, 0.8317]], "relaxed_in": "r²SCAN+rVV10", "starting_structure": "a measured one from the Crystallography Open Database"}, "ground_state": {"method": "r²SCAN+rVV10", "program": "our DFT code", "energy_above_hull_meV_per_atom": 289, "magnetic_order": "none"}, "notes_on_the_results": {"notes": ["What a shell has below the lowest energy that is counted, as in the 2s bands of N, O and F, is left out, so its count can be short. That limit may run through a band here, so the marks and centres of H 1s and N 2p may depend on it.", "The remaining notes are on the crystal's structure and ground state.", "Its volume ends 7% smaller than in the measured structure from which it began. The calculation leaves out thermal and zero-point expansion."]}, "run_times": {"this_property": ["Our DFT code, r²SCAN+rVV10 single point with density of states (78 atoms, 45 k-points, 264-point k-mesh for the density of states): 7.2 min on 16 vCPUs (Intel Xeon)."]}}